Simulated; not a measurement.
{"formula": "Ti3Ga5", "space_group": "Pmmm", "property": "relaxed structure and formation energy", "method": {"name": "r²SCAN", "program": "dft", "known_error": "On alloys and other crystals with few anions or none in our tests, it missed measured formation enthalpies by 0.05 eV per atom and volumes by 1.5% on average. Its competing phases and elements may have used any of our builds. Put on one zero, their energies agreed within 0.13 meV per atom in nine of ten, but about one magnetic run in fifty ended in another state."}, "notes": ["A learned potential took the relaxation's first steps, and DFT finished it. No distortion of lower symmetry was looked for, except any that an order of spins or orbitals brings, so the crystal may be unstable against one.", "The hull is built from a list of measured and predicted phases of these elements, in the same method. Most of those were relaxed by a learned potential and then loosely by DFT, which in a few left the potential's cell as it was.", "In our tests the cohesive energies of 22 transition metals missed by 0.4 eV per atom on average, and a compound carries its elements' errors in proportion.", "The states at the Fermi level are averaged over about 0.1 eV.", "A label such as Ti1 counts that element's sites, in the structure's order.", "The formation energy is relative to ω-Ti (lower in r²SCAN than its usual form) and α-Ga."], "caution": "Some of these results are doubtful; see the notes after them.", "values": {"formation_energy_eV_per_atom": -0.479, "energy_above_hull_meV_per_atom": 19, "cohesive_energy_eV_per_atom": 4.01, "band_gap_eV": 0.0, "states_at_fermi_level_per_eV_per_atom": 0.45, "unenhanced_sommerfeld_coefficient_mJ_per_K2_per_mol_of_atoms": 1.07, "density_g_per_cm3": 6.61, "volume_Å3_per_atom": 15.45, "magnetic_order": "none", "dimensions_of_bonding": 3, "is_polar": false, "nearest_neighbours_Å": {"Ti–Ga": 2.67, "Ga–Ga": 2.7}, "neighbours": {"Ti1": "8 Ga (4 at 2.75 and 4 at 2.77 Å) and 4 Ti at 2.90 Å [cuboctahedron]", "Ti2": "10 Ga at 2.67 to 2.96 Å and 2 Ti at 2.90 Å [cuboctahedron]", "Ga1": "4 Ti at 2.67 Å and 8 Ga (4 at 2.77 and 4 at 2.93 Å) [cuboctahedron]", "Ga2": "4 Ga at 2.70 Å and 8 Ti (4 at 2.77 and 4 at 2.96 Å) [cuboctahedron]", "Ga3": "4 Ti at 2.73 Å and 8 Ga (4 at 2.77 and 4 at 2.88 Å) [cuboctahedron]", "Ga4": "6 Ga (2 at 2.70, 2 at 2.88 and 2 at 2.93 Å) and 6 Ti (2 at 2.75 and 4 at 2.78 Å) [cuboctahedron]"}, "lowest_mixture_of_other_formulas": [{"formula": "Ti2Ga3", "space_group": "P4/m", "share_of_atoms": 0.625, "formation_energy_eV_per_atom": -0.507, "structure_is_from": "the Materials Project"}, {"formula": "TiGa2", "space_group": "I4_1/amd", "share_of_atoms": 0.375, "formation_energy_eV_per_atom": -0.483, "structure_is_from": "the Materials Project"}], "energy_above_that_mixture_meV_per_atom": 19}, "structure": {"cell": {"a": 3.832, "b": 3.992, "c": 8.08}, "sites": [["Ti", "1a", 0, 0, 0], ["Ti", "2s", 0.5, 0, 0.2698], ["Ga", "1c", 0, 0, 0.5], ["Ga", "1f", 0.5, 0.5, 0], ["Ga", "1h", 0.5, 0.5, 0.5], ["Ga", "2r", 0, 0.5, 0.2346]], "relaxed_in": "r²SCAN", "before_relaxation": {"source": "a calculated one from the Alexandria database", "space_group": "Pmmm", "cell": {"a": 3.877, "b": 4.003, "c": 8.148}, "sites": [["Ti", "1a", 0, 0, 0], ["Ti", "2s", 0.5, 0, 0.2686], ["Ga", "1c", 0, 0, 0.5], ["Ga", "1f", 0.5, 0.5, 0], ["Ga", "1h", 0.5, 0.5, 0.5], ["Ga", "2r", 0, 0.5, 0.2344]]}}, "notes_on_the_results": {"notes": ["Learned potentials relaxed some other structures of this formula and put them higher, and DFT didn't calculate them, so one may still be lower. The nearest is in space group Cmcm, and is estimated to lie about 35 meV per atom higher.", "The relaxed crystal is itself among the listed phases, one built by analogy with a form of Ti₃Al₅.", "No lower state came from starting with parallel or opposed spins. The first, coarse run had moments, which died in the relaxation."]}, "run_times": {"relaxation_and_ground_state": ["The learned potential PET-MAD, first guess at the structure, which DFT may not use (8 atoms): 11 s on 4 vCPUs (Intel Xeon).", "r²SCAN single point, 9 runs (8 atoms): from 7 s (294 k-points, light settings) to 18 s (700 k-points) on 4 vCPUs, summing to 1.8 min.", "r²SCAN single point, 5 runs (16 atoms, spin-polarised, light settings): from 9 s (144 k-points) to 14 s (126 k-points) on 16 vCPUs (AMD EPYC), summing to 57 s.", "r²SCAN relaxation, 3 runs (8 atoms): from 9 s (700 k-points, 4 steps) to 16 s (294 k-points, spin-polarised, 5 steps) on 16 vCPUs, summing to 39 s.", "r²SCAN single point with band energies (8 atoms, 392 k-points, bands at 324 k-points): 7 s on 16 vCPUs (AMD EPYC).", "Together these used 35 vCPU-minutes."]}}